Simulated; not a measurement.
{"formula": "Cs2Ca2Be3F12", "space_group": "P2_13", "property": "spin–orbit splittings at the band edges", "method": {"name": "r²SCAN with spin–orbit coupling", "program": "dft", "known_error": "In our tests on 11 semiconductors with no atom heavier than tellurium, r²SCAN's split-off energies were typically 5% under the measured ones (in Carrier and Wei, arXiv:cond-mat/0403409), while its gaps are usually too narrow, and its spin splittings have had only one test against measurement (Sakano et al., arXiv:1205.3005)."}, "notes": ["The bands, and so the gap, were made self-consistent with spin–orbit coupling, with no atom moved.", "Coordinates of k are in the reciprocal axes of the conventional cell.", "The remaining notes are on the crystal's structure and ground state.", "The gap of a halide in r²SCAN is typically 25 to 35% too narrow, by our tests."], "values": {"r²SCAN_gap_without_the_coupling_eV": 8.09, "r²SCAN_gap_with_the_coupling_eV": 8.09, "valence_top_at": "near k = (0.17, 0, 0)", "conduction_bottom_at": "Γ", "valence_spin_splitting_meV": 5, "conduction_spin_splitting_meV": 0, "conduction_spin_splitting_coefficient_α_eV_Å": "under 0.05"}, "structure": {"cell": {"a": 10.644}, "sites": [["Cs", "4a", 0.0633, 0.0633, 0.0633], ["Cs", "4a", 0.2944, 0.2944, 0.2944], ["Ca", "4a", 0.5808, 0.5808, 0.5808], ["Ca", "4a", 0.8424, 0.8424, 0.8424], ["Be", "12b", 0.0311, 0.7382, 0.1247], ["F", "12b", 0.0032, 0.1004, 0.3475], ["F", "12b", 0.022, 0.9429, 0.7926], ["F", "12b", 0.012, 0.8175, 0.246], ["F", "12b", 0.0801, 0.169, 0.7496]], "relaxed_in": "r²SCAN", "starting_structure": "a measured one from the Crystallography Open Database"}, "ground_state": {"method": "r²SCAN", "program": "dft", "energy_above_hull_meV_per_atom": 0, "magnetic_order": "none"}, "notes_on_the_results": {"notes": ["Without the coupling, neither edge is a threefold level that lies clear of the other bands, so no split-off energy is given.", "Spins at the valence edge: the band's two branches lie 5.0 meV apart. The edge lies 0.098 Å⁻¹ from Γ, where time reversal makes them meet, and 3.7 meV higher than the band there. At Γ the level is fourfold, or nearly, so no one linear coefficient describes it.", "Spins at the conduction edge: the band's two branches lie within 1 meV of each other. Near Γ they have no splitting that is linear in k, or one with a coefficient under 0.05 eV Å."]}, "run_times": {"this_property": ["r²SCAN+SOC single point with band energies (76 atoms, 3×3×3 k-mesh, with a search for the band edges over many further k-points): 7.8 min on 16 vCPUs (AMD EPYC)."]}}